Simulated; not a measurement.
{"title": "Condensation, on hydroxylated monoclinic HfO₂(-111), with 2.3 terminal OH and 2.3 bridging OH per nm²: first GaMe₃ binds at O–H and loses Me as CH₄; then H₂O replaces the grafted group's Me with OH, releasing CH₄ (twice); and in this step the grafted group loses OH as H₂O to another O–H", "sort": "condensation", "process": "Steps of this sort occur in a film's cross-linking during atomic layer deposition. These molecules and this surface are one of many combinations that were calculated for comparison, and need not be a working process.", "equation": "O–H* + O–Ga(OH)₂* → (O)₂Ga(OH)* + H₂O", "notation": "A star marks what is bound to the surface. The atoms before a grafted atom count the surface's hydrogens that its ligands have taken, and it may be bonded to more. Me is methyl.", "surface": "hydroxylated monoclinic HfO₂(-111), with 2.3 terminal OH and 2.3 bridging OH per nm², carrying the product of O–H* + GaMe₃ → O–GaMe₂* + CH₄, and then of O–GaMe₂* + H₂O → O–GaMe(OH)* + CH₄, and then of O–GaMe(OH)* + H₂O → O–Ga(OH)₂* + CH₄. Its Ga atom is bonded to one O and one OH of the face's own", "molecules": ["GaMe₃, trimethylgallium (TMGa)", "H₂O, water"], "series": [{"series": "on several surfaces: first GaMe₃ binds at X–H and loses Me as CH₄; then H₂O replaces the grafted group's Me with OH, releasing CH₄ (twice); and in this step the grafted group loses OH as H₂O to another X–H", "what_changes": "the surface", "here": "hydroxylated monoclinic HfO₂(-111), with 2.3 terminal OH and 2.3 bridging OH per nm²"}, {"series": "on hydroxylated monoclinic HfO₂(-111), with 2.3 terminal OH and 2.3 bridging OH per nm²: first MMe₃ binds at O–H and loses Me as CH₄; then H₂O replaces the grafted group's Me with OH, releasing CH₄ (twice); and in this step the grafted group loses OH as H₂O to another O–H", "what_changes": "the central atom M", "here": "Ga"}], "method": {"slab": "The slab was cut from the bulk crystal, with 3 trilayers, of which the lowest is held. Water was split on it, at places that were sought with the learned potential PET-MAD and ranked in r²SCAN+rVV10. Its back has the same ending, which is held too. The cell has r²SCAN+rVV10's own lattice constants. A terminal OH can lean over to bridge two Hf at almost no change of energy, so an adsorbate can move it. On the like face of ZrO₂ every OH is bridging. For this record DFT relaxed all but the 45 held atoms of the slab's 130 (GaHf₃₆H₁₃O₈₀), in a periodic cell of 11.87 by 12.09 Å at 114° (1.31 nm²) that is 27.5 Å high.", "dft": "Plane-wave PAW DFT in our DFT code, with a cutoff of 540 eV (around which the plane waves fade out), the Γ point alone, Gaussian smearing of 0.01 eV and a dipole correction. Each gas is one molecule in a box, at the same cutoff. Structures were converged on r²SCAN+rVV10's own forces, to 0.03 eV/Å unless a doubt says otherwise, by our optimiser, in which a learned potential only chooses the next point. Each energy is then a single point with a search for lower electronic states, magnetic ones included. The values in HSE06-D3(BJ), rev-vdW-DF2, RPBE and ωB97M-V are such single points on r²SCAN+rVV10's structures, and not those methods' own minima or saddles. RPBE has no dispersion term, so can put a state that dispersion binds, as it does a large adsorbed molecule, far too high.", "search": "Paths were searched with the potential PET-MAD (PET-MAD-S 1.6, learned from r²SCAN without spin), with D3(BJ) added. From 2 choices of reacting atoms it relaxed 190 poses with the bonds half made, tried to climb from 6 of them to saddles, and drove the bonds from 20 other starts, and found 26 paths, repeats included. A second learned potential made 123 further searches for saddles. The path that is given began as the second potential's proposal. 5 of the lowest paths were then tried in DFT. The record gives one that runs downhill from the gas if there is one, and otherwise the lowest, preferring those without side reactions. Each saddle has a negative curvature in DFT, and was followed down on both sides. A lower path, or another reaction altogether, may exist.", "zero_point_terms": "They are harmonic, from the vibrations of 9 atoms at and around the reacting bonds, with all the others held. Each is for r²SCAN+rVV10's own states, and needn't suit a method whose value is between others.", "warnings": "The optimiser's points go through the program's interface for dynamics, which can warn of a trajectory's energy whenever the search jumps to an unrelated structure. A real change of electronic state at a given structure shows against its single point, and is then listed as a doubt."}, "known_errors": ["This sort of step hasn't been checked against measurements. Where 17 of our saddles' energies from the gas were set against experiments, mostly for small molecules on silicon and metals, r²SCAN+rVV10 was off by 0.38 eV on average (70% of their mean size), and too low in 16. On the same structures the error was 0.30 eV (55%) in rev-vdW-DF2, 0.28 eV (51%) in RPBE.", "In 97 random steps of this kind, searched with one potential, a second search with twice the tries found a path more than 0.1 eV lower, or one with no barrier, in 16, where barriers averaged 0.9 eV. Three slower ones hadn't ended, and neither search can find a mechanism that wasn't among its routes.", "On our structures, mostly of non-metals, VASP's single points repeated 133 of r²SCAN+rVV10's barriers to 0.008 eV on average (1% of their mean size), and 159 reaction energies to 0.012 eV (1%). A finer k-mesh moved such values by under 0.01 eV on average (under 1%), and by 0.17 eV at most.", "Energies are electronic ones, extrapolated to no smearing, with no zero-point, thermal or entropy terms and no spin–orbit coupling. They hold for this slab and coverage, and the slab's size wasn't varied for this case."], "reacting_bonds": {"site_and_mechanism": "at an OH bonded to one Ga and one Hf, with that group's own hydrogen", "bonds_to_form": ["H124–O129"], "bonds_to_break": ["O121–H124"], "bonds_free_to_break_or_stay": ["Ga126–O129"]}, "outcome": "One saddle was found on the path. The path's largest rise is from the surface before the step to the products apart.", "values": [{"quantity": "barrier", "definition": "The energy of the saddle less that of the surface before the step.", "eV": {"r²SCAN+rVV10": 1.29, "HSE06-D3(BJ)": 1.35, "rev-vdW-DF2": 1.22, "RPBE": 1.34, "ωB97M-V": 1.45}, "agreement": "The slab's 4 methods with dispersion span 0.23 eV, or 18% of r²SCAN+rVV10's value.", "zero_point_term_to_add_eV": {"r²SCAN+rVV10": -0.08}}, {"quantity": "reverse barrier", "definition": "The energy of the saddle less that of the path's end.", "eV": {"r²SCAN+rVV10": 0.3, "HSE06-D3(BJ)": 0.28, "rev-vdW-DF2": 0.29, "RPBE": 0.23, "ωB97M-V": 0.35}, "agreement": "The slab's 4 methods with dispersion span 0.07 eV, or 23% of r²SCAN+rVV10's value.", "zero_point_term_to_add_eV": {"r²SCAN+rVV10": -0.11}}, {"quantity": "largest rise", "definition": "Each method's own largest rise from one state to a later one, between the reactants and the products, among the states that it calculated. In r²SCAN+rVV10 it's from the surface before the step to the products apart.", "eV": {"r²SCAN+rVV10": 2.13, "HSE06-D3(BJ)": 2.12, "rev-vdW-DF2": 1.96, "RPBE": 1.79, "ωB97M-V": 2.22}, "agreement": "The slab's 4 methods with dispersion span 0.26 eV, or 12% of r²SCAN+rVV10's value.", "zero_point_term_to_add_eV": {"r²SCAN+rVV10": -0.08}}, {"quantity": "reaction energy", "definition": "The energy of the products apart less that of the surface before the step. It's negative where the step releases energy. The surface after was relaxed from this path's end, and may not be in its lowest form.", "eV": {"r²SCAN+rVV10": 2.13, "HSE06-D3(BJ)": 2.12, "rev-vdW-DF2": 1.96, "RPBE": 1.79, "ωB97M-V": 2.22}, "agreement": "The slab's 4 methods with dispersion agree on the sign, and span 0.26 eV, or 12% of r²SCAN+rVV10's value. RPBE, without dispersion, has the same sign as r²SCAN+rVV10.", "zero_point_term_to_add_eV": {"r²SCAN+rVV10": -0.08}}, {"quantity": "reaction energy before anything leaves", "definition": "The energy of the path's end less that of the surface before the step.", "eV": {"r²SCAN+rVV10": 0.99, "HSE06-D3(BJ)": 1.07, "rev-vdW-DF2": 0.93, "RPBE": 1.11, "ωB97M-V": 1.11}, "agreement": "The slab's 4 methods with dispersion agree on the sign, and span 0.18 eV, or 18% of r²SCAN+rVV10's value. RPBE, without dispersion, has the same sign as r²SCAN+rVV10.", "zero_point_term_to_add_eV": {"r²SCAN+rVV10": 0.03}}, {"quantity": "desorption energy of what leaves", "definition": "The energy of the products apart less that of the path's end. It includes the surface's relaxation afterwards, and no barrier to it was searched for.", "eV": {"r²SCAN+rVV10": 1.14, "HSE06-D3(BJ)": 1.05, "rev-vdW-DF2": 1.03, "RPBE": 0.68, "ωB97M-V": 1.12}, "agreement": "The slab's 4 methods with dispersion agree on the sign, and span 0.11 eV, or 10% of r²SCAN+rVV10's value. RPBE, without dispersion, has the same sign as r²SCAN+rVV10.", "zero_point_term_to_add_eV": {"r²SCAN+rVV10": -0.11}}], "rate_constants": {"about": "log₁₀ of rates in s⁻¹ over one saddle at one site, by harmonic transition-state theory. Each takes its method's energies, and r²SCAN+rVV10's quantum vibrations of the atoms that the zero-point terms cover, with those under 50 cm⁻¹ raised to that. The spread is that of the methods with dispersion. It isn't the whole error, since tunnelling, other paths, anharmonic motion and the other atoms' entropy are left out. None is given where a barrier is too low for the theory, or from a molecule that the method binds by under 3kT. They haven't been checked against measurements, and aren't rates of growth or etching.", "tables": [{"of": "From the surface before the step over the saddle. The products lie above this saddle, so the whole step can be far slower.", "rates": [{"celsius": 100, "log10_per_second": {"r²SCAN+rVV10": -3.9, "HSE06-D3(BJ)": -4.7, "rev-vdW-DF2": -2.9, "RPBE": -4.5, "ωB97M-V": -6.0}, "spread_in_decades": 3.1}, {"celsius": 200, "log10_per_second": {"r²SCAN+rVV10": -0.4, "HSE06-D3(BJ)": -1.1, "rev-vdW-DF2": 0.3, "RPBE": -1.0, "ωB97M-V": -2.1}, "spread_in_decades": 2.4}, {"celsius": 300, "log10_per_second": {"r²SCAN+rVV10": 1.8, "HSE06-D3(BJ)": 1.3, "rev-vdW-DF2": 2.4, "RPBE": 1.4, "ωB97M-V": 0.4}, "spread_in_decades": 2.0}, {"celsius": 400, "log10_per_second": {"r²SCAN+rVV10": 3.4, "HSE06-D3(BJ)": 2.9, "rev-vdW-DF2": 3.9, "RPBE": 3.0, "ωB97M-V": 2.2}, "spread_in_decades": 1.7}]}, {"of": "Backwards from the path's end over the saddle. The molecule can desorb instead, so this doesn't rank gases by how readily they react.", "rates": [{"celsius": 100, "log10_per_second": {"r²SCAN+rVV10": 10.4, "HSE06-D3(BJ)": 10.6, "rev-vdW-DF2": 10.5, "RPBE": 11.3, "ωB97M-V": 9.8}, "spread_in_decades": 0.8}, {"celsius": 200, "log10_per_second": {"r²SCAN+rVV10": 11.0, "HSE06-D3(BJ)": 11.2, "rev-vdW-DF2": 11.1, "RPBE": 11.7, "ωB97M-V": 10.5}, "spread_in_decades": 0.7}, {"celsius": 300, "log10_per_second": {"r²SCAN+rVV10": 11.4, "HSE06-D3(BJ)": 11.5, "rev-vdW-DF2": 11.5, "RPBE": 12.0, "ωB97M-V": 11.0}, "spread_in_decades": 0.5}, {"celsius": 400, "log10_per_second": {"r²SCAN+rVV10": 11.7, "HSE06-D3(BJ)": 11.8, "rev-vdW-DF2": 11.8, "RPBE": 12.2, "ωB97M-V": 11.4}, "spread_in_decades": 0.4}]}]}, "notes": ["A separate search over sites and conformers found no product of this equation alone that lies more than 0.05 eV below this path's."], "states": {"about": "All of these are r²SCAN+rVV10's, unless a key names another method. An atom's number is its place in the cell, and a bonded neighbour is any atom within about 1.3 times the sum of the covalent radii, which at a saddle can be a mere contact. Energies count from the surface before the step, with any arriving gas far away. An imaginary wavenumber is from DFT's curvature along a direction that the optimiser's model gave, so its size is a lower limit. Stiff vibrations are the harmonic ones above 1300 cm⁻¹, of the atoms around the reacting bonds alone. A slab's gap and edges are those of the whole thin slab at its k-points, surface states and underside included, so they aren't the material's own. Where a molecule has no bound empty level, its LUMO is a state of its box. The dipole is the whole cell's, and is positive where its positive end is on top.", "in_order": [{"state": "the surface before the step", "is": "a minimum", "energy_eV": 0.0, "lengths_Å": {"H124–O129": 2.76, "O121–H124": 0.97, "Ga126–O129": 1.78}, "stiff_vibrations_per_cm": [3773, 3819, 3861], "bonded_neighbours_Å": {"O121": "H124 0.97, Ga126 1.89, Hf98 2.20", "H124": "O121 0.97", "Ga126": "O129 1.78, O116 1.82, O121 1.89, O127 1.89", "O129": "H130 0.96, Ga126 1.78"}, "bader_charges_e": {"O121": -1.27, "H124": 0.6, "Ga126": 1.97, "O129": -1.22}, "gap_eV": {"r²SCAN+rVV10": 4.86, "HSE06-D3(BJ)": 5.95}, "band_edges_from_the_vacuum_eV": {"r²SCAN+rVV10": {"highest_filled": -6.9, "lowest_empty": -2.04}, "HSE06-D3(BJ)": {"highest_filled": -7.63, "lowest_empty": -1.69}}, "dipole_e_Å": 0.09}, {"state": "the path's start", "is": "a minimum", "energy_eV": 0.0, "lengths_Å": {"H124–O129": 2.77, "O121–H124": 0.97, "Ga126–O129": 1.78}}, {"state": "the saddle", "is": "a saddle", "energy_eV": 1.29, "lengths_Å": {"H124–O129": 1.16, "O121–H124": 1.35, "Ga126–O129": 1.95}, "angles_deg": {"O121–H124–O129": 136, "Ga126–O129–H124": 73}, "imaginary_wavenumber_per_cm": 943, "stiff_vibrations_per_cm": [1395, 1892, 3776, 3805], "bonded_neighbours_Å": {"O121": "Ga126 1.82, Hf98 2.07", "H124": "O129 1.16, Ga126 1.95", "Ga126": "O116 1.80, O121 1.82, O127 1.85, O129 1.95, H124 1.95", "O129": "H130 0.96, H124 1.16, Ga126 1.95"}, "bader_charges_e": {"O121": -1.29, "H124": 0.62, "Ga126": 1.93, "O129": -1.21}, "gap_eV": {"r²SCAN+rVV10": 4.81, "HSE06-D3(BJ)": 5.82}, "dipole_e_Å": 0.23}, {"state": "the path's end", "is": "a minimum", "energy_eV": 0.99, "lengths_Å": {"H124–O129": 0.97, "O121–H124": 2.79, "Ga126–O129": 2.01}, "stiff_vibrations_per_cm": [1660, 2682, 3772, 3805], "bonded_neighbours_Å": {"O121": "Ga126 1.76, Hf98 2.01", "H124": "O129 0.97", "Ga126": "O121 1.76, O116 1.81, O127 1.87, O129 2.01", "O129": "H124 0.97, H130 1.02, Ga126 2.01"}, "bader_charges_e": {"O121": -1.27, "H124": 0.61, "Ga126": 1.93, "O129": -1.21}, "gap_eV": {"r²SCAN+rVV10": 4.49, "HSE06-D3(BJ)": 5.47}, "dipole_e_Å": 0.36}, {"state": "the surface after the step", "is": "a minimum", "stiff_vibrations_per_cm": [3769], "bonded_neighbours_Å": {"O121": "Ga126 1.74, Hf98 2.05", "Ga126": "O121 1.74, O116 1.82, O127 1.86, O96 2.09"}, "bader_charges_e": {"O121": -1.23, "Ga126": 1.86}, "gap_eV": {"r²SCAN+rVV10": 4.51, "HSE06-D3(BJ)": 5.58}, "band_edges_from_the_vacuum_eV": {"r²SCAN+rVV10": {"highest_filled": -6.8, "lowest_empty": -2.29}, "HSE06-D3(BJ)": {"highest_filled": -7.53, "lowest_empty": -1.95}}, "dipole_e_Å": 0.03, "other_bonds_since_the_reactants": "O96–Ga126 formed"}, {"state": "the leaving gas", "is": "a molecule of H₂O", "lengths_Å": {"H124–O129": 0.96}, "stiff_vibrations_per_cm": [1642, 3811, 3912], "bonded_neighbours_Å": {"H124": "O129 0.96", "O129": "H124 0.96, H130 0.96"}, "bader_charges_e": {"H124": 0.57, "O129": -1.14}, "homo_lumo_gap_eV": {"r²SCAN+rVV10": 7.22, "HSE06-D3(BJ)": 7.97}}]}, "structures": {"about": "Positions in Å of the reacting groups and the atoms that hold them, with the vacuum along +z. The slab is periodic in its plane, so two bonded atoms may be printed a cell apart. The minima and saddles are r²SCAN+rVV10's.", "the path's start": "Hf98 7.59 1.94 14.74; O116 6.12 -1.10 16.05; O121 7.32 1.45 16.87; H124 8.17 1.50 17.34; Ga126 6.33 -0.02 17.50; O127 4.46 0.19 17.34; O129 7.08 -0.37 19.06; H130 6.71 -1.13 19.52", "the saddle": "Hf98 7.62 1.95 14.82; O116 6.12 -1.11 16.07; O121 7.43 1.65 16.85; H124 7.96 1.02 17.91; Ga126 6.30 0.27 17.21; O127 4.45 0.25 17.38; O129 7.63 0.18 18.64; H130 8.22 -0.58 18.62", "the path's end": "Hf98 7.61 1.95 14.84; O116 6.09 -1.12 16.01; O121 7.43 1.64 16.82; H124 8.64 -0.38 18.32; Ga126 6.49 0.20 17.17; O127 4.63 0.25 17.42; O129 7.92 -0.95 18.01; H130 8.29 -1.44 17.19"}, "run_times": ["search for the lowest product with the learned potential PET-MAD and D3(BJ), 4 runs (130 to 139 atoms): 342 to 764 s each on 16 vCPUs (AMD EPYC).", "first guesses at the step's saddles with the learned potential PET-MAD and D3(BJ), 4 runs (130 to 139 atoms): 547 to 805 s each on 16 vCPUs (AMD EPYC).", "relaxations with a learned potential, and not DFT, 4 runs (127 to 134 atoms): 9 to 67 s each on one shared H100.", "checks of the proposed structures with the learned potential PET-MAD and D3(BJ), 5 runs (130 to 139 atoms): 37 to 140 s each on 8 vCPUs (AMD EPYC, Intel Xeon).", "r²SCAN+rVV10 relaxation in our DFT code, with the learned potential PET-MAD choosing the steps, 17 runs (126 to 134 atoms): 44 to 282 s each on 16 vCPUs (AMD EPYC, Intel Xeon).", "r²SCAN+rVV10 single point in our DFT code, with a search for lower electronic states, 22 runs (126 to 134 atoms): 99 to 315 s each on 16 vCPUs (AMD EPYC, Intel Xeon, Intel Xeon 6975P-C, Intel Xeon Platinum 8488C).", "r²SCAN+rVV10 relaxation of a molecule in our DFT code, with the learned potential PET-MAD choosing the steps, 3 runs (3 to 13 atoms): 12 to 44 s each on 8 vCPUs (AMD EPYC, Intel Xeon).", "r²SCAN+rVV10 single point of a molecule in our DFT code, with a search for lower electronic states, 3 runs (3 to 13 atoms): 15 to 37 s each on 8 vCPUs (AMD EPYC).", "search for the step's paths with the learned potential PET-MAD and D3(BJ) (130 atoms): 2,556 s on 16 vCPUs (AMD EPYC).", "searches for saddles and their ends with a learned potential, and not DFT, 3 runs (130 atoms): 10 to 84 s each on one shared H100.", "turning groups about their bonds, with no energies: 3 s on 4 vCPUs (AMD EPYC).", "r²SCAN+rVV10 search for saddles and their ends in our DFT code, with the learned potential PET-MAD choosing the steps (130 atoms): 2,280 s on 16 vCPUs (Intel Xeon).", "rev-vdW-DF2 single point of a molecule in our DFT code, with a search for lower electronic states (3 atoms): 21 s on 8 vCPUs (Intel Xeon).", "RPBE single point of a molecule in our DFT code, with a search for lower electronic states (3 atoms): 12 s on 8 vCPUs (Intel Xeon).", "HSE06-D3(BJ) single point of a molecule in our DFT code, with a search for lower electronic states (3 atoms): 21 s on 8 vCPUs (Intel Xeon).", "ωB97M-V single point of a molecule in our DFT code, with a search for lower electronic states (3 atoms): 69 s on 8 vCPUs (Intel Xeon).", "rev-vdW-DF2 single point in our DFT code, with a search for lower electronic states (130 atoms): 112 s on 16 vCPUs (Intel Xeon).", "RPBE single point in our DFT code, with a search for lower electronic states (130 atoms): 46 s on 16 vCPUs (AMD EPYC).", "HSE06-D3(BJ) single point in our DFT code, with a search for lower electronic states (130 atoms): 22 s on one H100.", "ωB97M-V single point in our DFT code, with a search for lower electronic states (130 atoms): 58 s on one H100.", "rev-vdW-DF2 single points on 3 structures in our DFT code, with a search for lower electronic states (130 atoms): 225 s on 16 vCPUs (Intel Xeon).", "RPBE single points on 3 structures in our DFT code, with a search for lower electronic states (130 atoms): 155 s on 16 vCPUs (AMD EPYC).", "HSE06-D3(BJ) single points on 3 structures in our DFT code, with a search for lower electronic states (130 atoms): 62 s on one H100.", "ωB97M-V single points on 3 structures in our DFT code, with a search for lower electronic states (130 atoms): 190 s on one H100.", "r²SCAN+rVV10 force constants by finite differences in our DFT code, 4 runs (127 to 130 atoms): 506 to 2,745 s each on 16 vCPUs (AMD EPYC, Intel Xeon).", "r²SCAN+rVV10 force constants by finite differences in our DFT code (3 atoms): 74 s on 8 vCPUs (Intel Xeon)."]}